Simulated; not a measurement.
{"formula": "NaLiTi2O4", "space_group": "P1", "property": "band gap", "method": {"name": "HSE06, without phonons or spin–orbit coupling", "program": "dft", "known_error": "In our tests on seven magnetic oxides of Ti or V, HSE06's gap was 0.9 to 2.2 eV wider than the measured one."}, "notes": ["Whether the gap is direct is judged in the zone of the magnetic cell, which is twice as large as the crystal's primitive cell and folds its bands.", "HSE06 can hold up moments and open a false gap in a compound that is really a metal, as many with one d electron or a mixed valence are.", "The remaining notes are on the crystal's structure and ground state.", "The crystal's structure is within 0.1 Å of space group P-1.", "r²SCAN+U can choose the wrong magnetic order, or give one to a crystal that really has none.", "A U can give moments to a compound with one d electron that really has none, as it does the metal SrVO₃, and VO₂, whose ions really pair.", "With a U, an order of the d orbitals can distort a crystal far more than it really does."], "values": {"band_gap_eV": 1.73, "gap_type": "indirect", "least_direct_gap_eV": 1.77, "sizes_of_the_largest_moments_within_atomic_spheres_μB": {"Ti": 0.67}}, "structure": {"cell": {"a": 3.041, "b": 5.278, "c": 5.46, "alpha": 70.56, "beta": 88.66, "gamma": 89.86}, "sites": [["Na", "1a", 0, 0, 0], ["Li", "1a", 0.5154, 0.498, 0.0022], ["Ti", "1a", 0.0017, 0.5012, 0.5002], ["Ti", "1a", 0.4929, 0.0022, 0.4999], ["O", "1a", 0.028, 0.2374, 0.2825], ["O", "1a", 0.486, 0.7266, 0.2865], ["O", "1a", 0.5147, 0.2751, 0.7147], ["O", "1a", 0.9604, 0.7668, 0.7149]], "relaxed_in": "r²SCAN+U (U = 1.4 eV on Ti)", "starting_structure": "a calculated one, made by putting other elements into a structure from the Materials Project or the Crystallography Open Database and relaxing it with the learned potential PET-OMat"}, "ground_state": {"method": "r²SCAN+U", "program": "dft", "energy_above_hull_meV_per_atom": 29, "band_gap_eV": 0.96, "magnetic_order": "antiferromagnetic"}, "notes_on_the_results": {"notes": ["The remaining notes are on the crystal's structure and ground state.", "The crystal's relaxation began in space group P2/m with 8 atoms in the primitive cell, and didn't keep that symmetry."]}, "run_times": {"this_property": ["HSE06 single point with band energies (16 atoms, 48 k-points, bands at 4 k-points, spin-polarised): 84 s on 16 vCPUs (Intel Xeon)."]}}